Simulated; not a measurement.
{"formula": "Mg2SnS4", "space_group": "Pnma", "property": "Seebeck coefficient against doping and temperature", "of": {"carriers": "holes"}, "method": {"name": "Boltzmann equation at a constant relaxation time, on r²SCAN's bands with spin–orbit coupling", "program": "The DFT code and BoltzTraP2 26.3.1", "known_error": "In our only tests with gaps over 1 eV in r²SCAN, on three oxides and TiCoSb, whose gaps reach 2.2 eV, it fell short of all 14 measured coefficients, typically by a third. Our checks add no k-points between the lines that a note describes, so a value can occasionally be off by several times what they show, above all where many bands cross near an edge, as in a supercell."}, "notes": ["Each mass is that of one parabolic band with as many holes and the same conductivity or Seebeck coefficient.", "The values without an axis are for grains of all orientations side by side.", "While one sign of carrier conducts, the coefficient depends on how the relaxation time changes with energy, and not on its length. The second set of values has scattering in proportion to the density of states, which in doped crystals missed measurements by more, nearly always falling short, and sometimes had the wrong sign.", "Doping only moves the Fermi level in the static crystal's bands, which is crude at 10²¹ per cm³. Phonon drag and polarons are left out, and whether the crystal can be so doped or so heated isn't calculated.", "The remaining notes are on the crystal's structure and ground state.", "The gap in r²SCAN is typically 20 to 30% too narrow, by our tests."], "caution": "Some of these results are doubtful; see the notes after them.", "values": {"net_doping_per_cm3": [1e+18, 1e+19, 1e+20, 1e+21], "seebeck_coefficient_microvolt_per_K": {"300 K": [642, 445, 258, 96], "600 K": [739, 541, 344, 158], "900 K": [785, 586, 389, 196]}, "seebeck_coefficient_with_scattering_by_density_of_states_microvolt_per_K": {"300 K": [532, 337, 170, 65], "600 K": [665, 467, 275, 108], "900 K": [723, 525, 329, 143]}, "seebeck_coefficient_by_axis_microvolt_per_K": {"a": {"300 K": [611, 414, 233, null], "600 K": [721, 523, 327, 148], "900 K": [775, 576, 379, 190]}, "b": {"300 K": [669, 471, 279, 101], "600 K": [750, 551, 354, 162], "900 K": [790, 591, 393, 198]}, "c": {"300 K": [656, 458, 266, 101], "600 K": [746, 548, 351, 164], "900 K": [789, 590, 392, 198]}}, "conductivity_over_relaxation_time_1e18_per_ohm_m_s": {"300 K": [0.015, 0.15, 1.4, 14], "600 K": [0.013, 0.13, 1.3, 12], "900 K": [0.012, 0.12, 1.1, 11]}, "conductivity_over_relaxation_time_by_axis_1e18_per_ohm_m_s": {"a": {"300 K": [0.019, 0.18, 1.7, null], "600 K": [0.014, 0.14, 1.3, 12], "900 K": [0.011, 0.11, 1.1, 9.9]}, "b": {"300 K": [0.016, 0.16, 1.6, 18], "600 K": [0.016, 0.16, 1.6, 16], "900 K": [0.015, 0.15, 1.5, 14]}, "c": {"300 K": [0.01, 0.1, 1.0, 10], "600 K": [0.01, 0.1, 1.0, 9.7], "900 K": [0.009, 0.09, 0.89, 8.5]}}, "fermi_level_below_the_valence_band_top_eV": {"300 K": [-0.12, -0.06, 0.01, 0.11], "600 K": [-0.3, -0.18, -0.06, 0.09], "900 K": [-0.52, -0.34, -0.16, 0.04]}, "conductivity_mass_in_electron_masses": {"300 K": [1.9, 1.9, 1.9, 2.0], "600 K": [2.1, 2.1, 2.1, 2.3], "900 K": [2.4, 2.4, 2.5, 2.6]}, "seebeck_mass_in_electron_masses": {"300 K": [3.2, 3.2, 3.4, 3.4], "600 K": [3.3, 3.3, 3.4, 3.3], "900 K": [3.2, 3.2, 3.2, 3.1]}, "highest_power_factor_over_relaxation_time_1e10_W_per_m_K2_s": {"300 K": 14, "600 K": 31, "900 K": 41}, "doping_at_that_power_factor_per_cm3": {"300 K": 5e+20, "600 K": 1e+21, "900 K": 1e+21}, "seebeck_coefficient_at_that_power_factor_microvolt_per_K": {"300 K": 139, "600 K": 161, "900 K": 196}, "gap_of_these_bands_eV": 2.65}, "structure": {"cell": {"a": 13.011, "b": 7.541, "c": 6.242}, "sites": [["Mg", "4a", 0, 0, 0], ["Mg", "4c", 0.2306, 0.25, 0.4987], ["Sn", "4c", 0.41, 0.25, 0.9247], ["S", "4c", 0.0752, 0.25, 0.7511], ["S", "4c", 0.4078, 0.25, 0.3036], ["S", "8d", 0.1683, 0.5041, 0.2428]], "relaxed_in": "r²SCAN", "starting_structure": "a calculated one from the Materials Project"}, "ground_state": {"method": "r²SCAN", "program": "dft", "energy_above_hull_meV_per_atom": 10, "magnetic_order": "none"}, "notes_on_the_results": {"notes": ["The bands have a gap of 2.65 eV, against a gap of 2.67 eV without spin–orbit coupling.", "The sums count the calculated bands' states within 1.2 eV of the band edges, with BoltzTraP2's limit on the Fermi function's argument (fd._FD_XMAX) set to 60. For the second set, our script finds the mean squared velocity at each energy in bins of 0.005 meV, on up to eight randomly shifted k-meshes.", "BoltzTraP2 interpolated the bands from 504 k-points that symmetry leaves distinct, and misses further points near the edges by about 2 meV. The crystal's lattice planes lie up to 13.0 Å apart, so each k-point near a band edge was put on a line of 16 across the zone, at right angles to those planes. As a check, the sums were repeated with lines of half as many, and with a Fourier series that is smoother from one line to the next, each time with other random shifts. That changes the given tables of Seebeck coefficients and conductivities by 5% or less, with a coefficient's size taken as at least 86 μV/K and at most 500. Any that it changes by over 5%, or doesn't give, is null, as is an axis's coefficient wherever its conductivity is. So is any mass or power factor that rests on one, or itself changes by over 10%, or whose best doping isn't settled.", "The highest power factor is sought among the dopings of 10¹⁷ to 10²¹ per cm³ that give the coefficient the carriers' own sign, and leave the Fermi level within 0.5 eV of the gap. At 900 K it is still rising at one of those limits."]}, "run_times": {"this_property": ["r²SCAN+SOC single point with band energies, 3 runs (28 atoms, 18 k-points): from 36 s (bands at 22 k-points) to 99 s (bands at 92 k-points) on 16 vCPUs (AMD EPYC), summing to 3.3 min.", "r²SCAN+SOC single point with band energies, 3 runs (28 atoms, 18 k-points): from 2.2 min (bands at 124 k-points) to 2.9 min (bands at 125 k-points) on 16 vCPUs (Intel Xeon), summing to 7.6 min.", "BoltzTraP2, band interpolation and Boltzmann transport, 3 runs (28 atoms, 24 bands): from 20 s (269 irreducible k-points) to 24 s (504 irreducible k-points) on 4 vCPUs (AMD EPYC), summing to 64 s.", "Together these used 3.0 vCPU-hours."]}}